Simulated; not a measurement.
{"material": "Na", "space_group": "Im-3m (229)", "method": "Plane-wave PAW DFT in our DFT code, on a perfect, fully ordered crystal, which may really be disordered, or stable only at another pressure or temperature. The main method, r²SCAN, relaxed it at 0 K within its space group, and searched its primitive cell for a lower electronic or magnetic state. Its Fermi surface is in r²SCAN, PBEsol, LAK (the meta-GGA of Lebeda, Aschebrock and Kümmel) and HSE06, all from that structure and any moments, with no further search. Spin–orbit coupling is left out unless it's named. The interpolated bands were cut into sheets at a row of energies, for a thermal mean at 295 K, and Chambers's formula was summed over the electrons' semiclassical orbits on them, without magnetic breakdown. Except in any section on phonons, the scattering isn't calculated. Every state is assumed to have either the same mean free path λ or the same relaxation time, whose size then cancels from the weak-field Hall coefficient.", "definitions": "The Hall tensor R is that of E = (R B) × J, and is negative for electrons. Its mean is a third of its trace. The Hall density is 1/|eR|, from that mean, and counts the carriers only for a single round pocket. ρλ is the resistivity times an equal path, and its mean is that of the mean conductivity. The Hall mobility is the size of the mean R over the mean resistivity, so in an anisotropic metal it mixes directions. It's left out where the anisotropy is extreme, or puts it above the mobility for every choice of axes. The ballistic conductance is per area of the named plane. x lies along a, y in the plane of a and b, and z at right angles to both.", "tests": "Our tests, as shares of a Hall tensor's largest component (or of 0.5e-10 m³/C, if that is more), for assumed scattering: in the main method, finer meshes and sheets moved about 4,000 metals' tensors at 0 K by a median 0.3%, about one in 100 by over 10%, and the worst by 56%. Our own sum over the triangles stands in for the orbits where the usual sheets failed, where ρλ differs over tenfold between directions, or where the tensors at 0 and 295 K lie very far apart. In PBEsol, VASP with BoltzTraP2 repeated 131 cells of up to 8 atoms within a median 2.5% for equal paths and 5% for equal times, though a tenth were over about 20% off, and the worst 73%. The finer settings moved the mean transverse magnetoresistance at 100 T nm by a median 0.3% of itself and up to 20%, where it's over 0.001%. HSE06's k-mesh is twice as coarse as the others', and neither it nor the phonons' meshes were tested.", "lab_check": "Our Hall coefficients missed their lab check, which was fixed beforehand for equal paths. In 16 nonmagnetic elements at room temperature, the main method's differed from the measured ones by a median 59%, and had the wrong sign in 5 of the 14 that aren't near zero. For equal times they differed by 41%, with one of those signs wrong and another value near zero, and with the phonons' own scattering by 24% (in 15), with none wrong. Most of the measurements were taken at second hand, and one doubtful one was left out.", "series": ["Elemental metals: Hall coefficients"], "with_the_phonons'_scattering": {"method": "The linearised Boltzmann equation was solved at 295 K, at each functional's own 0 K lattice and without spin–orbit coupling, with harmonic phonons and their couplings from density-functional perturbation theory. It leaves out thermal expansion, anharmonicity, defects and all other scattering. The mean free path is ρλ over the resistivity, averaged over three axes.", "by_method": {"r²SCAN": {"Hall_coefficient_1e-10_m3_C": -2.34, "resistivity_uohm_cm": 2.96, "mean_free_path_nm": 48.2, "Hall_mobility_cm2_V_s": 79.0, "cell_lengths_A": [4.222, 4.222, 4.222]}, "PBEsol": {"Hall_coefficient_1e-10_m3_C": -2.27, "resistivity_uohm_cm": 3.61, "mean_free_path_nm": 38.6, "Hall_mobility_cm2_V_s": 63.0, "cell_lengths_A": [4.171, 4.171, 4.171]}, "RPBE": {"Hall_coefficient_1e-10_m3_C": -2.47, "resistivity_uohm_cm": 4.42, "mean_free_path_nm": 33.4, "Hall_mobility_cm2_V_s": 56.0, "cell_lengths_A": [4.291, 4.291, 4.291]}}, "the_resistivity's_lab_check": "This method passed its lab check on elemental metals. At room temperature the main method differed from the measured phonon-limited resistivities of 7 nonmagnetic cubic metals by 8% on average (6 too low), and gave no value for one hexagonal one. In the one magnet, whose scattering by spins it leaves out, it was 55% too low. It differed from less certain values for Ru by 13% on average (all too low)."}, "Hall_coefficient_at_295_K_for_assumed_scattering_1e-10_m3_C": {"r²SCAN": {"equal_mean_free_paths": -2.35, "equal_relaxation_times": -2.35}, "PBEsol": {"equal_mean_free_paths": -2.35, "equal_relaxation_times": -2.35}, "LAK": {"equal_mean_free_paths": -2.35, "equal_relaxation_times": -2.35}, "HSE06": {"equal_mean_free_paths": -2.35, "equal_relaxation_times": -2.35}}, "its_mean_for_equal_paths": {"sign": "All 4 methods with a value have it negative, though they share that assumption.", "range_across_methods_1e-10_m3_C": 0.0, "as_percent_of_their_mean_size": 0.0}, "from_that_mean": {"r²SCAN": {"sign": "as of electrons", "Hall_density_1e22_per_cm3": 2.66, "Hall_density_per_atom": 1.0, "Hall_mobility_for_each_nm_of_path_cm2_V_s": 1.65}, "PBEsol": {"sign": "as of electrons", "Hall_density_1e22_per_cm3": 2.66, "Hall_density_per_atom": 1.0, "Hall_mobility_for_each_nm_of_path_cm2_V_s": 1.65}, "LAK": {"sign": "as of electrons", "Hall_density_1e22_per_cm3": 2.66, "Hall_density_per_atom": 1.0, "Hall_mobility_for_each_nm_of_path_cm2_V_s": 1.65}, "HSE06": {"sign": "as of electrons", "Hall_density_1e22_per_cm3": 2.66, "Hall_density_per_atom": 1.0, "Hall_mobility_for_each_nm_of_path_cm2_V_s": 1.65}}, "by_band_in_r²SCAN_for_equal_paths": {"about": "The bands near the Fermi level, upwards in energy, but for those with next to no part. Two that a screw axis sticks together on a face of the zone count as one.", "bands": [{"percent_of_the_conductivity": 100.0, "part_of_the_mean_Hall_coefficient_1e-10_m3_C": -2.35}]}, "magnetoresistance": {"about": "The rise of the resistivity in a field, in % and to no finer than 0.001, for equal paths. It depends only on the field times the path. A mean is over fields and currents along x, y and z. These values have no lab check.", "transverse_mean": {"r²SCAN": {"100 T nm": 0.0, "1000 T nm": 0.0}, "PBEsol": {"100 T nm": 0.0, "1000 T nm": 0.0}, "LAK": {"100 T nm": 0.0, "1000 T nm": 0.001}, "HSE06": {"100 T nm": 0.0, "1000 T nm": 0.0}}, "longitudinal_mean": {"r²SCAN": {"100 T nm": 0.0, "1000 T nm": 0.0}, "PBEsol": {"100 T nm": 0.0, "1000 T nm": 0.0}, "LAK": {"100 T nm": 0.0, "1000 T nm": 0.0}, "HSE06": {"100 T nm": 0.0, "1000 T nm": 0.0}}}, "Fermi_surface": {"r²SCAN": {"rho_lambda_1e-16_ohm_m2": 14.3, "mean_speed_1e5_m_s": 10.9, "ballistic_conductance_1e15_S_m2": {"(001)": 0.525, "(110)": 0.525, "(111)": 0.526}}, "PBEsol": {"rho_lambda_1e-16_ohm_m2": 14.3, "mean_speed_1e5_m_s": 10.3, "ballistic_conductance_1e15_S_m2": {"(001)": 0.525, "(110)": 0.525, "(111)": 0.526}}, "LAK": {"rho_lambda_1e-16_ohm_m2": 14.3, "mean_speed_1e5_m_s": 11.2, "ballistic_conductance_1e15_S_m2": {"(001)": 0.525, "(110)": 0.525, "(111)": 0.526}}, "HSE06": {"rho_lambda_1e-16_ohm_m2": 14.3, "mean_speed_1e5_m_s": 11.7, "ballistic_conductance_1e15_S_m2": {"(001)": 0.526, "(110)": 0.525, "(111)": 0.526}}}, "at_0_K": {"Hall_coefficient_1e-10_m3_C": {"r²SCAN": {"equal_mean_free_paths": -2.35, "equal_relaxation_times": -2.35}}, "largest_change_of_a_component_with_finer_meshes_and_sheets_in_r²SCAN": {"equal_mean_free_paths": {"1e-10_m3_C": 0.0, "percent_of_the_largest_component": 0.0}, "equal_relaxation_times": {"1e-10_m3_C": 0.001, "percent_of_the_largest_component": 0.0}}}, "copper_calculated_likewise": {"Hall_coefficient_at_295_K_1e-10_m3_C": {"with_the_phonons'_scattering": {"r²SCAN": -0.399, "PBEsol": -0.389, "RPBE": -0.477}, "equal_mean_free_paths": {"r²SCAN": -0.357, "PBEsol": -0.358, "LAK": -0.35, "HSE06": -0.375}, "equal_relaxation_times": {"r²SCAN": -0.452, "PBEsol": -0.453, "LAK": -0.444, "HSE06": -0.472}}, "transverse_magnetoresistance_at_100_T_nm_percent": {"r²SCAN": 0.027, "PBEsol": 0.027, "LAK": 0.027, "HSE06": 0.028}}, "structure_in_r²SCAN": {"conventional_cell": {"lengths_A": [4.2216, 4.2216, 4.2216], "angles_deg": [90.0, 90.0, 90.0]}, "primitive_vectors_A": [[-2.1108, 2.1108, 2.1108], [2.1108, -2.1108, 2.1108], [2.1108, 2.1108, -2.1108]], "fractional_sites": [["Na", 0.0, 0.0, 0.0]]}, "run_times": ["r²SCAN relaxation of the crystal, with a search for lower electronic states, in our DFT code (1 atoms): 36 s on 16 vCPUs (Intel Xeon).", "r²SCAN Fermi sheets at 295 K, with their orbits in a magnetic field, in our DFT code (1 atoms): 14 s on 16 vCPUs (Intel Xeon).", "r²SCAN Fermi sheets at 0 K, with their orbits in a magnetic field, in our DFT code, 2 runs (1 atoms): 9 s each on 16 vCPUs (AMD EPYC, Intel Xeon).", "PBEsol Fermi sheets at 295 K, with their orbits in a magnetic field, in our DFT code (1 atoms): 19 s on 16 vCPUs (Intel Xeon).", "LAK Fermi sheets at 295 K, with their orbits in a magnetic field, in our DFT code (1 atoms): 9 s on 16 vCPUs (AMD EPYC).", "HSE06 Fermi sheets at 295 K, with their orbits in a magnetic field, in our DFT code (1 atoms): 13 s on 16 vCPUs (AMD EPYC).", "r²SCAN phonons and their Hall coefficient, in our DFT code (1 atoms): 102 s on 32 vCPUs (Intel Xeon).", "PBEsol relaxation of the crystal, with a search for lower electronic states, in our DFT code (1 atoms): 16 s on 32 vCPUs (Intel Xeon).", "PBEsol phonons and their Hall coefficient, in our DFT code (1 atoms): 87 s on 32 vCPUs (Intel Xeon).", "RPBE relaxation of the crystal, with a search for lower electronic states, in our DFT code (1 atoms): 76 s on 32 vCPUs (Intel Xeon).", "RPBE phonons and their Hall coefficient, in our DFT code (1 atoms): 68 s on 32 vCPUs (Intel Xeon)."]}